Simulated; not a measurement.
{"formula": "YFe6Si6", "space_group": "P6/mmm", "property": "optical response and colour of a metal", "method": {"name": "r²SCAN", "program": "dft", "known_error": "In our tests on 21 metals, its reflectance near 633 nm missed the measured one by 4 percentage points in the median, but by 19 to 28 in copper, TiN and AuAl₂, and in an earlier test by 38 in VN."}, "notes": ["The spectrum is that of independent particles, without local fields or spin–orbit coupling. The free electrons' damping isn't calculated, but taken as 0.1 eV. The transitions between bands are smeared by 0.1 eV, and their lifetimes, which would smooth peaks and dips, are left out.", "A reflectance is a flat surface's at normal incidence, and the colour is that of its mirror reflection in daylight. They and ε are means over polarisations. The film is free-standing and has that mean ε, and the sunlight is AM1.5G. The sphere is far smaller than the wavelength, and a value for a range is a mean over photon energy.", "These are the figures of the magnetic order that is given, and can change much with that order. The plasma energy and colour can be far off if the moments are false.", "The lowest plasmon is taken as the first energy at which ε₁ rises through zero with an ε₂ under 2, or under 5 if that zero is sharp. The strongest peak of energy loss can lie far higher. Over 8 eV ε₁ often grazes zero, so the plasmon can be many eV wide, and another zero could have counted. Its energy hasn't been tested against measurement.", "The remaining notes are on the crystal's structure and ground state.", "r²SCAN puts the magnetic metals Cr, Fe and Co too low in energy beside many of their compounds, so one that has been made can seem unstable, most of all where that element is among its competing phases.", "r²SCAN can give a metal moments that are too large, or that the real one lacks, and can choose the wrong order."], "caution": "The crystal's structure or ground state is in some doubt; see the notes after the results.", "values": {"unscreened_plasma_energy_of_free_electrons_eV": 2.14, "least_unscreened_plasma_energy_over_polarisations_eV": 1.79, "polarisation_of_plasmon_and_onset": "across c", "lowest_plasmon_eV": 19.43, "interband_onset_eV": null, "reflectance_percent": {"450 nm": 45, "550 nm": 50, "633 nm": 49, "650 nm": 49}, "permittivity_at_633_nm": {"ε1": 4.7, "ε2": 21}, "interband_ε2": {"0.5 eV": 53, "0.75 eV": 39, "1 eV": 37, "1.25 eV": 28, "1.5 eV": 23, "2 eV": 20, "3 eV": 13, "5 eV": 15}, "colour_CIELAB": {"L*": 76, "a*": -2, "b*": 5, "C*": 6}, "sunlight_absorbed_by_an_opaque_piece_percent": 47, "daylight_through_a_10_nm_film_percent": 24, "width_of_hyperbolic_range_eV": 0.0, "absorption_of_a_small_sphere_in_water_um2_per_um3": {"400 to 700 nm": 13, "700 to 1350 nm": 5.1}, "mean_interband_ε2_from_800_to_2500_nm": 35}, "structure": {"cell": {"a": 4.964, "c": 7.907}, "sites": [["Y", "1a", 0, 0, 0], ["Fe", "6i", 0.5, 0, 0.2517], ["Si", "2c", "1/3", "2/3", 0], ["Si", "2d", "1/3", "2/3", 0.5], ["Si", "2e", 0, 0, 0.3516]], "relaxed_in": "r²SCAN", "starting_structure": "a guess, made by putting other elements into a known structure and scaling its cell"}, "ground_state": {"method": "r²SCAN", "program": "dft", "energy_above_hull_meV_per_atom": 41, "magnetic_order": "antiferromagnetic"}, "notes_on_the_results": {"notes": ["The free electrons' plasma energy is 2.14 eV (2.3 across c and 1.8 along c). The plasmon is given for light polarised across c, where the crystal conducts best. That polarisation's ε₁ first rises through zero at 0.41 eV, but with an ε₂ of 61 that is too damped to count as a plasmon. The lowest zero that is sharp, or has little loss, is the plasmon at 19.43 eV.", "For light polarised across c, the ε₂ of the transitions between bands is already over 1 at 0.3 eV, the lowest energy that is looked at, so no onset is given. A clear window, in which it stays under 1 just above the plasmon, is looked for only where the plasmon lies under 5 eV.", "At 633 nm, by axis, ε is 7.2 + 14i across c and −0.09 + 34i along c. Depending on the polarisation, it reflects 42% across c and 62% along c, a contrast of 19 points by the unrounded values.", "The absorption of a small sphere of it in water has no strong, clear peak between 0.5 and 5 eV, but rises to 33 μm² per μm³ by 5 eV. The sphere's plasmon needs ε₁ near −3.5 and a small ε₂.", "From 1.96 eV to 2.57 eV, ε₁ is negative for one polarisation and positive for another, and that is the widest of several such stretches. But to count as hyperbolic it has to be larger in size than ε₂ in both, and no such range is 0.05 eV wide. Within that stretch it comes nearest at 2.16 eV, where ε is 8.8 + 16i across c and −4.4 + 23i along c.", "The remaining notes are on the crystal's structure and ground state.", "Another structure of this formula, one built by analogy with a form of YFe₆Ge₆, in space group Cmcm, lies 8 meV per atom below the crystal."]}, "run_times": {"this_property": ["r²SCAN single point with independent-particle optics (13 atoms, 700 k-points, 156 bands, k·p interpolation between the k-points, spin-polarised): 45 s on 16 vCPUs (AMD EPYC)."]}}